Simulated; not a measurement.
{"formula": "TbCu4In", "space_group": "F-43m", "property": "orbital make-up of the electronic states", "method": {"name": "r²SCAN, with Löwdin's projections of the states", "program": "our DFT code", "known_error": "In our tests on 61 crystals, our DFT code and VASP agreed within 0.05 eV on a centre and 1 point on a share nine times in ten, but another choice of orbitals often changes a share by 10 to 60% of itself, and typically moves a centre by 0.1 eV, or by 0.3 for an early metal's d and 0.7 for a metal's p."}, "notes": ["Our DFT code projects the states on free atoms' orbitals, made orthogonal by Löwdin's method, and our own script averages over energy, so counts and shares are approximate.", "A shell's centre is the mean energy of the middle 80% of its filled states, over all its element's atoms, and its marks are the means around their 10% and 90% points. Its count includes its share of the bonds, so a formally empty shell has one too.", "Energies are from the Fermi level, and states are counted down to −12 eV, or −17 for Tb 5d, In 5s and In 5p. A shell may have gaps between its marks, so its centre is a mean and needn't be a level. Weight in a distant band can pull a mark far out, and the centre too.", "Densities of states are of both spins, and are converged to about 5%, except beside narrow peaks and in dips. Those at the Fermi level are averaged over about 0.1 eV, so beside a steep edge they take in its tail.", "The rest of the states lies in shells that aren't named, such as most elements' outer s, or in no orbital, as between the atoms. Most metals' empty p shells aren't projected on, so their neighbours' counts and shares take in part of that weight.", "The d shell of Tb is wide enough to take in part of the neighbours' states, so its weight in the filled states and at the Fermi level can be too high.", "These states are calculated without spin–orbit coupling, which would split In 5p.", "The remaining notes are on the crystal's structure and ground state.", "Tb is calculated as trivalent, with its 4f electrons held in the core, so their moment and levels are left out. Its PAW file is pslibrary's, regenerated with an added f projector that was set by agreement with VASP."], "values": {"filled_shells": {"Tb 5d": {"electrons_per_atom": 2.5, "centre_eV": -3.11, "lower_mark_eV": -6.1, "upper_mark_eV": -0.6}, "Cu 3d": {"electrons_per_atom": 9.7, "centre_eV": -3.19, "lower_mark_eV": -4.3, "upper_mark_eV": -2.1}, "In 5s": {"electrons_per_atom": 1.2, "centre_eV": -6.26, "lower_mark_eV": -8.3, "upper_mark_eV": -2.1}, "In 5p": {"electrons_per_atom": 2.8, "centre_eV": -2.8, "lower_mark_eV": -6.0, "upper_mark_eV": -0.4}}, "states_at_the_fermi_level_per_eV_per_atom": 0.035, "mean_states_per_eV_per_atom_in_ranges_from_the_fermi_level": {"−1.5 to 0 eV": 0.44, "−0.3 to 0 eV": 0.16, "0 to 0.3 eV": 0.018, "0 to 1.5 eV": 0.32}, "shares_at_the_fermi_level_percent": {"In 5p": 38, "Tb 5d": 28, "Cu 3d": 19, "the rest": 15}, "states_at_the_fermi_level_per_eV_per_atom_of_its_element": {"Tb 5d": 0.058, "Cu 3d": 0.01, "In 5s": 0.0, "In 5p": 0.08}}, "structure": {"cell": {"a": 7.178}, "sites": [["Tb", "4a", 0, 0, 0], ["Cu", "16e", 0.6245, 0.6245, 0.6245], ["In", "4c", 0.25, 0.25, 0.25]], "relaxed_in": "r²SCAN", "starting_structure": "a calculated one from the Materials Project"}, "ground_state": {"method": "r²SCAN", "program": "our DFT code", "energy_above_hull_meV_per_atom": 0, "magnetic_order_without_4f_moments": "none"}, "notes_on_the_results": {"notes": ["Within 1.5 eV of the Fermi level the density of states, per eV and atom and averaged over about 0.1 eV, is highest (0.72) at +1.20 eV. It stays above half of that from +0.88 to +1.48 eV. Within 1.5 eV of the Fermi level it is lowest (0.015) at +0.10 eV."]}, "run_times": {"this_property": ["Our DFT code, r²SCAN single point with density of states (6 atoms, 9×9×9 k-mesh, 16×16×16 k-mesh for the density of states): 29 s on 4 vCPUs (AMD EPYC)."]}}